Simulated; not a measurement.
{"formula": "KHo(CO3)2", "space_group": "C2/c", "property": "phonon spectrum", "method": {"name": "harmonic phonons by finite displacements in r²SCAN", "program": "Our DFT code for the forces and phonopy 4.13 for the interpolation, with our own scripts for the force constants and sums", "known_error": "In our tests of r²SCAN on insulators without moments, the highest optical frequency at Γ, without any longitudinal shift, was typically 1.3% from the measured one (91 crystals) and the entropy at 298 K 1.2% (62), with nine in ten within about 6 and 4%, but one soft polar mode was 30% too low."}, "notes": ["The force constants are from frozen waves at 6 distinct wavevectors, on a superlattice that is at least 12 Å across.", "The LO–TO splitting is from Born charges and ε∞ found by perturbation theory in our DFT code with r²SCAN.", "The optical frequencies at Γ are without the shift of the longitudinal modes.", "The sums over the modes are given whether or not the crystal survives to each temperature, and leave out anharmonicity and thermal expansion.", "The sums also lack the part of the 4f electrons that are held in the core.", "An instability between the calculated wavevectors could be missed, as could a weak one to a uniform strain.", "The Debye temperature is that of a Debye spectrum with the same mean frequency, and can lie far from the usual one, which rests on the sound waves.", "The dispersion's lines are in the reciprocal axes of the conventional cell, and run from Γ up to the wave that doubles the primitive cell. A point with * is interpolated, which is least sure for the lowest branches, and can make a real mode imaginary. At ζ = 0 the longitudinal modes have their shift for that direction.", "Wavevectors q are in the reciprocal axes of the conventional cell. After ≡ comes the shortest equivalent one.", "Our tests of these vibrations against measurement had no crystal with a partly filled 4f shell in the core.", "The remaining notes are on the crystal's structure and ground state.", "Ho is calculated as trivalent, with its 4f electrons held in the core, so their moment and levels are left out. Its PAW file is pslibrary's, regenerated with an added f projector that was set by agreement with VASP.", "The gap in r²SCAN is usually too narrow, but the 4f levels that are left out, above all Pr's and Tb's, can really lie inside a wide gap, and make the real one narrower still."], "structure": {"cell": {"a": 8.352, "b": 9.504, "c": 6.882, "beta": 110.04}, "sites": [["K", "4e", 0, 0.1221, 0.25], ["Ho", "4e", 0, 0.5928, 0.25], ["C", "8f", 0.2304, 0.3747, 0.2533], ["O", "8f", 0.0835, 0.3824, 0.1033], ["O", "8f", 0.1742, 0.2315, 0.7264], ["O", "8f", 0.2329, 0.0221, 0.6193]], "relaxed_in": "r²SCAN", "starting_structure": "a calculated one from the Materials Project"}, "values": {"has_imaginary_modes": false, "highest_frequency_cm-1": 1660, "optical_frequencies_at_gamma_cm-1": [73, 73, 82, 89, 110, 112, 117, 120, 127, 130, 132, 139, 142, 158, 159, 162, 168, 181, 183, 190, 197, 210, 222, 226, 231, 235, 256, 260, 267, 286, 291, 350, 353, 660, 667, 669, 675, 746, 748, 756, 765, 847, 849, 849, 852, 1105, 1106, 1107, 1116, 1358, 1405, 1417, 1417, 1525, 1535, 1536, 1537], "highest_longitudinal_frequency_at_gamma_cm-1": 1660, "frequencies_at_zone_boundary_cm-1": {"q = (1/2, 1/2, 0)": [33, 58, 65, 72, 83, 86, 106, 112, 112, 123, 130, 137, 141, 143, 143, 149, 150, 153, 165, 170, 185, 194, 201, 202, 216, 225, 229, 239, 243, 252, 274, 274, 298, 304, 349, 363, 663, 668, 668, 673, 742, 747, 751, 758, 847, 850, 850, 851, 1106, 1110, 1111, 1112, 1388, 1402, 1412, 1416, 1531, 1533, 1560, 1625], "q = (0, 0, 1/2)": [45, 45, 57, 57, 85, 85, 93, 93, 109, 109, 121, 121, 132, 132, 138, 138, 159, 159, 160, 160, 184, 184, 201, 201, 219, 219, 231, 231, 258, 258, 268, 268, 311, 311, 341, 341, 663, 663, 673, 673, 748, 748, 761, 761, 848, 848, 852, 852, 1108, 1108, 1111, 1111, 1399, 1399, 1437, 1437, 1524, 1524, 1544, 1544], "q = (1/2, 1/2, 1/2)": [52, 58, 64, 70, 89, 92, 105, 109, 114, 119, 129, 131, 141, 144, 149, 151, 157, 158, 161, 164, 185, 187, 200, 201, 224, 225, 231, 239, 249, 253, 265, 283, 319, 328, 330, 335, 663, 668, 669, 673, 744, 744, 751, 757, 848, 849, 850, 854, 1104, 1107, 1112, 1114, 1378, 1383, 1416, 1428, 1519, 1542, 1577, 1586], "q = (1, 0, 0) ≡ (0, 1, 0)": [54, 65, 70, 80, 97, 101, 106, 109, 113, 122, 127, 134, 136, 142, 154, 161, 164, 167, 168, 187, 189, 196, 203, 213, 217, 217, 234, 241, 244, 249, 281, 284, 289, 303, 352, 371, 666, 667, 670, 671, 740, 744, 744, 749, 846, 849, 850, 853, 1107, 1110, 1110, 1112, 1381, 1389, 1406, 1430, 1503, 1515, 1591, 1657], "q = (1, 0, 1/2)": [73, 73, 83, 83, 90, 90, 103, 103, 117, 117, 127, 127, 146, 146, 158, 158, 167, 167, 176, 176, 190, 190, 205, 205, 225, 225, 231, 231, 246, 246, 276, 276, 329, 329, 343, 343, 667, 667, 670, 670, 743, 743, 745, 745, 847, 847, 852, 852, 1107, 1107, 1112, 1112, 1389, 1389, 1410, 1410, 1509, 1509, 1617, 1617]}, "dispersion_cm-1": {"(ζ, 0, 0)": {"ζ = 0": [0, 0, 0, 73, 73, 82, 89, 110, 112, 117, 124, 127, 132, 133, 139, 142, 158, 159, 162, 174, 181, 190, 195, 197, 213, 222, 226, 231, 249, 256, 260, 267, 291, 345, 350, 353, 661, 667, 669, 675, 747, 748, 756, 765, 849, 849, 849, 852, 1106, 1107, 1108, 1116, 1405, 1417, 1417, 1436, 1525, 1535, 1537, 1588], "ζ = 1/2*": [49, 57, 74, 82, 88, 92, 93, 109, 117, 119, 123, 130, 135, 135, 139, 143, 149, 160, 164, 178, 191, 194, 200, 202, 215, 221, 225, 238, 243, 254, 272, 276, 293, 315, 350, 364, 663, 665, 669, 676, 744, 745, 749, 756, 847, 849, 851, 851, 1107, 1107, 1111, 1113, 1394, 1400, 1416, 1431, 1512, 1521, 1572, 1622], "ζ = 1": [54, 65, 70, 80, 97, 101, 106, 109, 113, 122, 127, 134, 136, 142, 154, 161, 164, 167, 168, 187, 189, 196, 203, 213, 217, 217, 234, 241, 244, 249, 281, 284, 289, 303, 352, 371, 666, 667, 670, 671, 740, 744, 744, 749, 846, 849, 850, 853, 1107, 1110, 1110, 1112, 1381, 1389, 1406, 1430, 1503, 1515, 1591, 1657]}, "(0, ζ, 0)": {"ζ = 0": [0, 0, 0, 73, 73, 82, 89, 110, 112, 117, 120, 127, 130, 134, 139, 142, 159, 162, 163, 168, 181, 183, 197, 202, 210, 222, 226, 235, 249, 256, 260, 286, 291, 336, 353, 353, 660, 667, 669, 675, 746, 748, 756, 767, 847, 849, 851, 852, 1105, 1106, 1107, 1116, 1358, 1405, 1417, 1421, 1525, 1535, 1536, 1660], "ζ = 1/2*": [26, 61, 71, 77, 94, 96, 103, 103, 113, 115, 124, 128, 139, 140, 144, 152, 154, 159, 163, 175, 184, 192, 199, 208, 218, 221, 232, 238, 243, 252, 272, 282, 290, 320, 349, 366, 664, 666, 670, 674, 743, 746, 751, 757, 846, 849, 851, 853, 1105, 1106, 1110, 1116, 1367, 1395, 1413, 1425, 1522, 1525, 1559, 1659], "ζ = 1": [54, 65, 70, 80, 97, 101, 106, 109, 113, 122, 127, 134, 136, 142, 154, 161, 164, 167, 168, 187, 189, 196, 203, 213, 217, 217, 234, 241, 244, 249, 281, 284, 289, 303, 352, 371, 666, 667, 670, 671, 740, 744, 744, 749, 846, 849, 850, 853, 1107, 1110, 1110, 1112, 1381, 1389, 1406, 1430, 1503, 1515, 1591, 1657]}, "(0, 0, ζ)": {"ζ = 0": [0, 0, 0, 73, 73, 88, 89, 110, 112, 117, 120, 127, 132, 137, 139, 142, 158, 159, 162, 175, 181, 190, 197, 200, 214, 222, 226, 231, 243, 256, 260, 267, 291, 332, 350, 353, 661, 667, 669, 675, 746, 748, 756, 765, 849, 849, 851, 852, 1106, 1107, 1110, 1116, 1405, 1417, 1417, 1447, 1525, 1535, 1537, 1542], "ζ = 1/4*": [25, 34, 50, 69, 74, 85, 86, 105, 106, 116, 120, 122, 133, 133, 139, 144, 156, 159, 161, 170, 180, 189, 196, 201, 213, 223, 230, 231, 249, 257, 263, 270, 294, 326, 347, 347, 662, 664, 672, 674, 747, 748, 757, 764, 848, 850, 850, 852, 1106, 1108, 1110, 1114, 1401, 1406, 1427, 1445, 1524, 1529, 1542, 1543], "ζ = 1/2": [45, 45, 57, 57, 85, 85, 93, 93, 109, 109, 121, 121, 132, 132, 138, 138, 159, 159, 160, 160, 184, 184, 201, 201, 219, 219, 231, 231, 258, 258, 268, 268, 311, 311, 341, 341, 663, 663, 673, 673, 748, 748, 761, 761, 848, 848, 852, 852, 1108, 1108, 1111, 1111, 1399, 1399, 1437, 1437, 1524, 1524, 1544, 1544]}}, "density_of_states": {"bin_width_cm-1": 100, "percent_of_modes": [11, 27, 16, 6, 0, 0, 7, 7, 7, 0, 0, 7, 0, 3, 4, 5, 1]}, "mean_frequency_cm-1": 529, "mean_frequency_by_element_cm-1": {"K": 127, "Ho": 136, "C": 1015, "O": 500}, "debye_temperature_of_the_mean_frequency_K": 1015, "widest_gap_cm-1": 289, "branch_groups": [{"branches": 36, "range_cm-1": [0, 371], "kinetic_energy_percent": {"O": 60, "K": 17, "Ho": 17}}, {"branches": 4, "range_cm-1": [660, 676], "kinetic_energy_percent": {"O": 92}}, {"branches": 4, "range_cm-1": [740, 767], "kinetic_energy_percent": {"O": 91}}, {"branches": 4, "range_cm-1": [846, 857], "kinetic_energy_percent": {"C": 78, "O": 22}}, {"branches": 4, "range_cm-1": [1104, 1116], "kinetic_energy_percent": {"O": 98}}, {"branches": 4, "range_cm-1": [1358, 1486], "kinetic_energy_percent": {"C": 71, "O": 29}}, {"branches": 4, "range_cm-1": [1503, 1660], "kinetic_energy_percent": {"C": 72, "O": 28}}], "zero_point_energy_meV_per_atom": 98.4, "vibrational_free_energy_meV_per_atom": {"50 K": 98, "100 K": 96, "200 K": 85, "298 K": 67, "600 K": -18, "1000 K": -180}, "vibrational_entropy_J_per_K_mol_atoms": {"50 K": 1.9, "100 K": 6.4, "200 K": 14.3, "298 K": 20.2, "600 K": 33.2, "1000 K": 44.4}, "isochoric_heat_capacity_J_per_K_mol_atoms": {"50 K": 4.0, "100 K": 9.1, "200 K": 13.6, "298 K": 16.1, "600 K": 20.7, "1000 K": 23.0}, "isochoric_specific_heat_at_298_K_J_per_g_K": 0.498, "mean_on_site_force_constant_N_per_m": {"K": 42, "Ho": 238, "C": 907, "O": 397}, "rms_displacement_along_one_axis_at_298_K_Å": {"K": 0.132, "Ho": 0.08, "C": 0.096, "O": 0.126}, "rms_displacement_along_one_axis_at_0_K_Å": {"K": 0.062, "Ho": 0.032, "C": 0.053, "O": 0.067}, "rms_displacement_by_axis_at_298_K_Å": {"K": {"a": 0.117, "b": 0.127, "c": 0.152}, "Ho": {"a": 0.081, "b": 0.076, "c": 0.085}, "C": {"a": 0.094, "b": 0.093, "c": 0.103}, "O": {"a": 0.127, "b": 0.121, "c": 0.138}}}, "ground_state": {"method": "r²SCAN", "program": "our DFT code", "energy_above_hull_meV_per_atom": 0, "magnetic_order_without_4f_moments": "none"}, "notes_on_the_results": {"notes": ["The zone's boundary is listed only where a wave doubles the cell. The softest mode there has 64% of its kinetic energy on Ho and 29% on O."]}, "run_times": {"this_property": ["Our DFT code, r²SCAN single point (20 atoms, 4×4×4 k-mesh): 13 s on 4 vCPUs (AMD EPYC).", "Our DFT code, r²SCAN single point, 138 runs: from 6 s (20 atoms, 4×4×4 k-mesh) to 23 s (40 atoms, 32 k-points) on 16 vCPUs (AMD EPYC), summing to 38 min.", "Our DFT code, r²SCAN DFPT permittivity and Born charges with their ground state (20 atoms, 45 k-points): 81 s on 16 vCPUs (AMD EPYC).", "phonopy, phonon spectrum and thermal properties from given force constants (20 atoms): 6 s on 4 vCPUs (AMD EPYC).", "phonopy, phonon density of states from given force constants (20 atoms): 4 s on 4 vCPUs (AMD EPYC).", "phonopy, phonon dispersion from given force constants (20 atoms): 2 s on 4 vCPUs (AMD EPYC).", "Together these used 10 vCPU-hours."]}}